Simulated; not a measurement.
{"formula": "Mg5In2Sn", "space_group": "Immm", "property": "relaxed structure and formation energy", "method": {"name": "r²SCAN", "program": "dft", "known_error": "On alloys and other crystals with few anions or none in our tests, it missed measured formation enthalpies by 0.05 eV per atom and volumes by 1.5% on average. Its competing phases and elements may have used any of our builds. Put on one zero, their energies agreed within 0.13 meV per atom in nine of ten, but about one magnetic run in fifty ended in another state."}, "notes": ["A learned potential took the relaxation's first steps, and DFT finished it. No distortion of lower symmetry was looked for, except any that an order of spins or orbitals brings, so the crystal may be unstable against one.", "The values with spin–orbit coupling rest on a further run, with no atom moved. All the others leave it out.", "The hull is built from a list of measured and predicted phases of these elements, in the same method. Most of those were relaxed by a learned potential and then loosely by DFT, which in a few left the potential's cell as it was.", "The states at the Fermi level are averaged over about 0.1 eV.", "A label such as Mg1 counts that element's sites, in the structure's order.", "The formation energy is relative to hcp Mg, tetragonal In and grey Sn.", "Our list of phases has no other structure of this formula, so none was compared.", "r²SCAN puts grey tin, the reference for Sn, about 0.1 eV per atom too far below white tin, the metal (against the real difference in Mehl et al., arXiv:2010.07168). So a metal's formation energy can be about 0.1 eV too high for each Sn atom, as our fit to measured intermetallics also finds, with a wide scatter. That changes its energy above the hull only where elemental Sn is a competing phase."], "values": {"formation_energy_eV_per_atom": -0.121, "energy_above_hull_meV_per_atom": 59, "cohesive_energy_eV_per_atom": 2.2, "band_gap_eV": 0.0, "states_at_fermi_level_per_eV_per_atom": 0.36, "unenhanced_sommerfeld_coefficient_mJ_per_K2_per_mol_of_atoms": 0.84, "density_g_per_cm3": 4.33, "volume_Å3_per_atom": 22.54, "magnetic_order": "none", "formation_energy_with_spin_orbit_eV_per_atom": -0.122, "band_gap_with_spin_orbit_eV": 0.0, "states_at_fermi_level_with_spin_orbit_per_eV_per_atom": 0.36, "dimensions_of_bonding": 3, "is_polar": false, "nearest_neighbours_Å": {"Mg–In": 3.16, "Mg–Mg": 3.16, "Mg–Sn": 3.16}, "neighbours": {"Mg1": "8 Mg at 3.16 Å, 2 Sn at 3.18 Å and 2 In at 3.22 Å [cuboctahedron]", "Mg2": "6 Mg (2 at 3.16, 2 at 3.18 and 2 at 3.22 Å), 4 In at 3.16 Å and 2 Sn at 3.16 Å [cuboctahedron]", "In1": "8 Mg at 3.16 Å, 2 In at 3.18 Å and 2 Sn at 3.22 Å [cuboctahedron]", "In2": "10 Mg (8 at 3.16 and 2 at 3.22 Å) and 2 In at 3.18 Å [cuboctahedron]", "Sn": "10 Mg (8 at 3.16 and 2 at 3.18 Å) and 2 In at 3.22 Å [cuboctahedron]"}, "lowest_mixture_of_other_formulas": [{"formula": "Mg2In", "space_group": "P-62m", "share_of_atoms": 0.375, "formation_energy_eV_per_atom": -0.13, "structure_is_from": "the Materials Project"}, {"formula": "Mg2Sn", "space_group": "Fm-3m", "share_of_atoms": 0.375, "formation_energy_eV_per_atom": -0.26, "structure_is_from": "the Materials Project"}, {"formula": "MgIn", "space_group": "P4/mmm", "share_of_atoms": 0.25, "formation_energy_eV_per_atom": -0.136, "structure_is_from": "the Materials Project"}], "energy_above_that_mixture_meV_per_atom": 59}, "structure": {"cell": {"a": 6.363, "b": 6.435, "c": 8.807}, "sites": [["Mg", "2a", 0, 0, 0], ["Mg", "8k", 0.25, 0.25, 0.25], ["In", "2c", 0.5, 0.5, 0], ["In", "2d", 0.5, 0, 0.5], ["Sn", "2b", 0, 0.5, 0.5]], "relaxed_in": "r²SCAN", "before_relaxation": {"source": "a calculated one from the Alexandria database", "space_group": "Immm", "cell": {"a": 6.372, "b": 6.591, "c": 8.8}, "sites": [["Mg", "2a", 0, 0, 0], ["Mg", "8k", 0.25, 0.25, 0.25], ["In", "2c", 0.5, 0.5, 0], ["In", "2d", 0.5, 0, 0.5], ["Sn", "2b", 0, 0.5, 0.5]]}}, "notes_on_the_results": {"notes": ["The relaxed crystal is itself among the listed phases, one from Alexandria.", "No moments survive from a start with parallel spins."]}, "run_times": {"relaxation_and_ground_state": ["The learned potential PET-MAD, first guess at the structure, which DFT may not use (8 atoms): 15 s on 4 vCPUs (AMD EPYC).", "r²SCAN single point, 4 runs (8 atoms): from 6 s (192 k-points, light settings) to 14 s (8×8×8 k-mesh) on 4 vCPUs (AMD EPYC), summing to 44 s.", "r²SCAN relaxation, 2 runs (8 atoms): 10 s (6×6×6 k-mesh, 7 steps) and 12 s (8×8×8 k-mesh, 6 steps) on 16 vCPUs (AMD EPYC).", "r²SCAN single point with band energies (8 atoms, 288 k-points, bands at 188 k-points): 9 s on 16 vCPUs (AMD EPYC).", "r²SCAN single point with density of states (8 atoms, 5×5×5 k-mesh, 10×10×10 k-mesh for the density of states): 8 s on 16 vCPUs (AMD EPYC).", "r²SCAN+SOC single point with density of states (8 atoms, 5×5×5 k-mesh, 10×10×10 k-mesh for the density of states): 21 s on 16 vCPUs (AMD EPYC).", "Together these used 20 vCPU-minutes."]}}